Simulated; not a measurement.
{"formula": "CaY3Rh8", "space_group": "R3m", "property": "plasma frequency and Fermi velocity", "method": {"name": "r²SCAN", "program": "The DFT code and BoltzTraP2 26.3.1", "known_error": "In our tests on 28 metals, its plasma frequencies missed the measured ones by 13% in the median and were mostly too high, most of all in the magnets Fe and FeSn, at 1.7 and 2.6 times the measured."}, "notes": ["BoltzTraP2 interpolated the bands from 1794 irreducible k-points. The sums over the Fermi surface are at 300 K, without spin–orbit coupling. The plasma frequency is Drude's, unscreened. All electrons are taken to have one mean free path λ, which isn't calculated. Correlations that make electrons heavier are left out."], "values": {"plasma_frequency_eV": 4.08, "rms_fermi_velocity_1e5_m_per_s": 4.63, "resistivity_times_mean_free_path_1e-16_ohm_m2": 14.2, "lowest_plasma_frequency_eV": 3.87, "highest_plasma_frequency_eV": 4.18, "resistivity_times_mean_free_path_along_best_axis_1e-16_ohm_m2": 13.6, "resistivity_times_mean_free_path_along_worst_axis_1e-16_ohm_m2": 15.6}, "structure": {"cell": {"a": 5.302, "c": 25.973}, "sites": [["Ca", "3a", 0, 0, 0], ["Y", "3a", 0, 0, 0.1237], ["Y", "3a", 0, 0, 0.5011], ["Y", "3a", 0, 0, 0.6275], ["Rh", "3a", 0, 0, 0.3131], ["Rh", "3a", 0, 0, 0.8131], ["Rh", "9b", 0.166, 0.834, 0.3971], ["Rh", "9b", 0.1672, 0.8328, 0.8957]], "relaxed_in": "r²SCAN", "starting_structure": "a calculated one from the Alexandria database"}, "ground_state": {"method": "r²SCAN", "program": "dft", "energy_above_hull_meV_per_atom": 0, "magnetic_order": "none"}, "notes_on_the_results": {"notes": ["The plasma frequency is 4.18 eV in the ab plane and 3.87 along c, with a root mean square of 4.08. On their own k-mesh, these sums have 0.52 states per eV and atom at the Fermi level.", "The resistivity times λ is 13.6 × 10⁻¹⁶ Ω m² in the ab plane and 15.6 along c, with a harmonic mean of 14.2."]}, "run_times": {"this_property": ["r²SCAN single point with band energies (12 atoms, 256 k-points, bands at 48 k-points): 35 s on 4 vCPUs (AMD EPYC).", "r²SCAN single point with band energies, 9 runs (12 atoms, 256 k-points): from 14 s (bands at 132 k-points) to 61 s (bands at 897 k-points) on 16 vCPUs (AMD EPYC), summing to 6.0 min.", "BoltzTraP2, band interpolation and Boltzmann transport, 5 runs (12 atoms): from 4 s (8 bands, 48 irreducible k-points) to 20 s (8 bands, 1,794 irreducible k-points) on 4 vCPUs (AMD EPYC), summing to 39 s.", "Together these used 1.7 vCPU-hours."]}}